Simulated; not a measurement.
{"formula": "Sr2PdGe", "space_group": "Amm2", "property": "relaxed structure and formation energy", "method": {"name": "r²SCAN", "program": "dft", "known_error": "On alloys and other crystals with few anions or none in our tests, it missed measured formation enthalpies by 0.05 eV per atom and volumes by 1.5% on average. Its competing phases and elements may have used one too. Put on one zero, their energies agreed within 0.13 meV per atom in nine of ten, but about one magnetic run in fifty ended in another state."}, "notes": ["A learned potential took the relaxation's first steps, and DFT finished it. No distortion of lower symmetry was looked for, except any that an order of spins or orbitals brings, so the crystal may be unstable against one.", "The hull is built from a list of measured and predicted phases of these elements, in the same method. Most of those were relaxed by a learned potential and then loosely by DFT, which in a few left the potential's cell as it was.", "In our tests the cohesive energies of 22 transition metals missed by 0.4 eV per atom on average, and a compound carries its elements' errors in proportion.", "The states at the Fermi level are averaged over about 0.1 eV.", "A label such as Sr1 counts that element's sites, in the structure's order.", "The formation energy is relative to fcc Sr (ferromagnetic in r²SCAN, unlike the real metal; the moments lower that metal by about 8 meV per Sr atom), fcc Pd (ferromagnetic in r²SCAN, unlike the real metal; the moments lower that metal by about 10 meV per Pd atom) and diamond Ge.", "Our list of phases has no other structure of this formula, so none was compared."], "values": {"formation_energy_eV_per_atom": -0.667, "energy_above_hull_meV_per_atom": 50, "cohesive_energy_eV_per_atom": 3.56, "band_gap_eV": 0.0, "states_at_fermi_level_per_eV_per_atom": 0.51, "unenhanced_sommerfeld_coefficient_mJ_per_K2_per_mol_of_atoms": 1.2, "density_g_per_cm3": 5.07, "volume_Å3_per_atom": 29.0, "magnetic_order": "none", "dimensions_of_bonding": 3, "is_polar": true, "nearest_neighbours_Å": {"Pd–Ge": 2.51, "Sr–Ge": 3.14, "Sr–Pd": 3.15}, "neighbours": {"Sr1": "3 Pd (2 at 3.15 and 1 at 3.23 Å), 4 Ge at 3.47 Å and 6 Sr (2 at 3.82 and 4 at 4.00 Å)", "Sr2": "3 Ge (2 at 3.14 and 1 at 3.25 Å), 4 Pd at 3.47 Å and 6 Sr (2 at 3.82 and 4 at 4.00 Å)", "Pd": "2 Ge at 2.51 Å (132° apart) and 7 Sr (2 at 3.15, 1 at 3.23 and 4 at 3.47 Å)", "Ge": "2 Pd at 2.51 Å (132° apart) and 7 Sr (2 at 3.14, 1 at 3.25 and 4 at 3.47 Å)"}, "lowest_mixture_of_other_formulas": [{"formula": "Sr2Pd2Ge", "space_group": "Fdd2", "share_of_atoms": 0.625, "formation_energy_eV_per_atom": -0.758, "structure_is_by_analogy": true}, {"formula": "Sr2Ge", "space_group": "Pnma", "share_of_atoms": 0.375, "formation_energy_eV_per_atom": -0.649, "structure_is_from": "the Materials Project"}], "energy_above_that_mixture_meV_per_atom": 50}, "structure": {"cell": {"a": 4.588, "b": 4.791, "c": 10.555}, "sites": [["Sr", "2a", 0, 0, 0], ["Sr", "2b", 0.5, 0, 0.289], ["Pd", "2a", 0, 0, 0.6935], ["Ge", "2b", 0.5, 0, 0.5968]], "relaxed_in": "r²SCAN", "before_relaxation": {"source": "a calculated one from the Alexandria database", "space_group": "Amm2", "cell": {"a": 4.535, "b": 4.808, "c": 10.805}, "sites": [["Sr", "2a", 0, 0, 0], ["Sr", "2b", 0.5, 0, 0.2872], ["Pd", "2a", 0, 0, 0.6971], ["Ge", "2b", 0.5, 0, 0.5928]]}}, "notes_on_the_results": {"notes": ["The relaxed crystal is itself among the listed phases, one from Alexandria.", "No moments survive from a start with parallel spins."]}, "run_times": {"relaxation_and_ground_state": ["The learned potential PET-MAD, first guess at the structure, which DFT may not use (4 atoms): 12 s on 4 vCPUs (AMD EPYC).", "r²SCAN single point, 3 runs (4 atoms): from 7 s (96 k-points, spin-polarised) to 10 s (288 k-points, light settings) on 4 vCPUs (AMD EPYC), summing to 26 s.", "r²SCAN relaxation (4 atoms, 320 k-points, 5 steps): 20 s on 4 vCPUs (AMD EPYC).", "r²SCAN relaxation (4 atoms, 2,000 k-points, 6 steps): 29 s on 16 vCPUs (AMD EPYC).", "r²SCAN single point with band energies (4 atoms, 420 k-points, bands at 324 k-points): 25 s on 4 vCPUs (AMD EPYC).", "Together these used 13 vCPU-minutes."]}}